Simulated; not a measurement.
{"formula": "Co4NiPt3", "space_group": "Immm", "property": "electric field gradients and quadrupole couplings", "method": {"name": "r²SCAN", "program": "our DFT code", "known_error": "These runs use our DFT code's usual PAW data, as the ground state did."}, "notes": ["The gradients are for atoms at rest. Vzz is the tensor's principal value of largest size. A coupling is the size of eQVzz/h, for the isotope's tabulated quadrupole moment Q (Stone, IAEA, INDC(NDS)-0833, 2021). A site's number counts its element's sites in the structure's order.", "Spin–orbit coupling is left out, which can move the gradients at and beside Pt. In our tests it moved some heavy elements' by next to nothing, and Bi's in Bi₂Se₃ by over half.", "The gradients are those of the magnetic state, whose order, uneven filling of the orbitals or slight distortion can give a site a gradient or an asymmetry that the structure's symmetry forbids. Where it makes a site's atoms differ, the largest is given. An NQR line leaves out the hyperfine field of that order, which would split it.", "The remaining notes are on the crystal's structure and ground state.", "r²SCAN puts the magnetic metals Cr, Fe and Co too low in energy beside many of their compounds, so one that has been made can seem unstable, most of all where that element is among its competing phases.", "r²SCAN can give a metal moments that are too large, or that the real one lacks, and can choose the wrong order."], "caution": "Some of these results are doubtful; see the notes after them.", "values": {"sites": {"Co1": {"Vzz_1e21_V_per_m2": 0.39, "asymmetry": 0.84, "isotope": "59Co", "quadrupole_coupling_size_MHz": 4.0, "highest_NQR_line_MHz": 0.792}, "Co2": {"Vzz_1e21_V_per_m2": 5.18, "asymmetry": 0.02, "isotope": "59Co", "quadrupole_coupling_size_MHz": 52.6, "highest_NQR_line_MHz": 11.3}, "Ni": {"Vzz_1e21_V_per_m2": 1.02, "asymmetry": 0.44, "isotope": "61Ni", "quadrupole_coupling_size_MHz": 4.0, "highest_NQR_line_MHz": 2.06}, "Pt1": {"Vzz_1e21_V_per_m2": 9.9, "asymmetry": 0.35, "Vzz_axis": "along a"}, "Pt2": {"Vzz_1e21_V_per_m2": 5.55, "asymmetry": 0.69, "Vzz_axis": "along a"}}}, "structure": {"cell": {"a": 3.647, "b": 3.788, "c": 14.681}, "sites": [["Co", "4i", 0, 0, 0.2505], ["Co", "4j", 0.5, 0, 0.3644], ["Ni", "2a", 0, 0, 0], ["Pt", "2c", 0.5, 0.5, 0], ["Pt", "4j", 0.5, 0, 0.1287]], "relaxed_in": "r²SCAN", "starting_structure": "a calculated one from the Alexandria database"}, "ground_state": {"method": "r²SCAN", "program": "our DFT code", "energy_above_hull_meV_per_atom": 20, "magnetic_order": "ferromagnetic"}, "notes_on_the_results": {"notes": ["By Löwdin's projections in our DFT code, Pt1's d orbitals hold 9.05 electrons, and dxy + dx²−y² − (dxz + dyz)/2 − dz² is −0.06, with z along the axis of Vzz; Pt2's d orbitals hold 9.07 electrons, and dxy + dx²−y² − (dxz + dyz)/2 − dz² is −0.03, with z along the axis of Vzz. These counts move charge from anions to cations, so they compare only between sites with like neighbours, and to about 0.03 electron. A positive imbalance makes Vzz more positive, but uneven p orbitals, which aren't counted, often outweigh it.", "The gradient at Pt1 and Pt2 is what is left of large parts that cancel.", "The gradient at Ni is less sure than the known error says. In our repeats of gradients over 0.3 × 10²¹ V/m² that passed our other checks, our DFT code's and VASP's sizes differed by over a quarter at 17 of 48 sites of Ni, against 4% of the sites of most other elements.", "At Co1, Co2 and Ni, a coarser mesh of k-points may change the gradient by up to a quarter, or by 0.04 × 10²¹ V/m² where it is small.", "We haven't compared a gradient at Pt1 and Pt2 with measurement, so the known error doesn't cover it.", "Where the asymmetry is near 1, Vzz's sign and axis say little."]}, "run_times": {"this_property": ["Our DFT code, r²SCAN single point with electric field gradients (8 atoms, 4,096 k-points, spin-polarised): 3.7 min on 16 vCPUs (Intel Xeon).", "Our DFT code, r²SCAN single point with electric field gradients on a coarser k-mesh as a check (8 atoms, 1,728 k-points, spin-polarised): 77 s on 16 vCPUs (Intel Xeon).", "Our DFT code, r²SCAN single point (8 atoms, 1,125 k-points, spin-polarised): 62 s on 16 vCPUs (AMD EPYC).", "Together these used 96 vCPU-minutes."]}}